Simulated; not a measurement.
{"formula": "Ca2NiCuSn4", "space_group": "Amm2", "property": "optical response and colour of a metal", "method": {"name": "r²SCAN", "program": "dft", "known_error": "In our tests on 21 metals, its reflectance near 633 nm missed the measured one by 4 percentage points in the median, but by 19 to 28 in copper, TiN and AuAl₂, and in an earlier test by 38 in VN."}, "notes": ["The spectrum is that of independent particles, without local fields or spin–orbit coupling. The free electrons' damping isn't calculated, but taken as 0.1 eV. The transitions between bands are smeared by 0.1 eV, and their lifetimes, which would smooth peaks and dips, are left out.", "A reflectance is a flat surface's at normal incidence, and the colour is that of its mirror reflection in daylight. They and ε are means over polarisations. The film is free-standing and has that mean ε, and the sunlight is AM1.5G. The sphere is far smaller than the wavelength, and a value for a range is a mean over photon energy. The dip is the lowest clear local minimum from 390 to 750 nm, and its place is only rough.", "The lowest plasmon is taken as the first energy at which ε₁ rises through zero with an ε₂ under 2, or under 5 if that zero is sharp. The strongest peak of energy loss can lie far higher. Over 8 eV ε₁ often grazes zero, so the plasmon can be many eV wide, and another zero could have counted. Its energy hasn't been tested against measurement."], "values": {"unscreened_plasma_energy_of_free_electrons_eV": 4.42, "least_unscreened_plasma_energy_over_polarisations_eV": 3.44, "polarisation_of_plasmon_and_onset": "along a", "lowest_plasmon_eV": 13.07, "interband_onset_eV": null, "reflectance_percent": {"450 nm": 48, "550 nm": 46, "633 nm": 46, "650 nm": 47}, "permittivity_at_633_nm": {"ε1": 2.7, "ε2": 15}, "dip_in_reflectance": {"wavelength_nm": 520, "reflectance_percent": 46}, "interband_ε2": {"0.5 eV": 44, "0.75 eV": 31, "1 eV": 18, "1.25 eV": 18, "1.5 eV": 16, "2 eV": 15, "3 eV": 16, "5 eV": 6.6}, "colour_CIELAB": {"L*": 74, "a*": 1, "b*": -1, "C*": 1}, "sunlight_absorbed_by_an_opaque_piece_percent": 46, "daylight_through_a_10_nm_film_percent": 28, "width_of_hyperbolic_range_eV": 0.0, "absorption_of_a_small_sphere_in_water_um2_per_um3": {"400 to 700 nm": 15, "700 to 1350 nm": 7.8}, "mean_interband_ε2_from_800_to_2500_nm": 24}, "structure": {"cell": {"a": 4.422, "b": 4.426, "c": 19.127}, "sites": [["Ca", "2a", 0, 0, 0], ["Ca", "2b", 0.5, 0, 0.2218], ["Ni", "2a", 0, 0, 0.7902], ["Cu", "2b", 0.5, 0, 0.4398], ["Sn", "2a", 0, 0, 0.3609], ["Sn", "2a", 0, 0, 0.6607], ["Sn", "2b", 0.5, 0, 0.5711], ["Sn", "2b", 0.5, 0, 0.8591]], "relaxed_in": "r²SCAN", "starting_structure": "a calculated one from the Open Quantum Materials Database"}, "ground_state": {"method": "r²SCAN", "program": "dft", "energy_above_hull_meV_per_atom": 16, "magnetic_order": "none"}, "notes_on_the_results": {"notes": ["The free electrons' plasma energy is 4.42 eV (4.9 along a, 4.8 along b and 3.4 along c). The plasmon is given for light polarised along a, where the crystal conducts best. That polarisation's ε₁ first rises through zero at 1.57 eV, but with an ε₂ of 16 that is too damped to count as a plasmon. The lowest zero that is sharp, or has little loss, is the plasmon at 13.07 eV.", "For light polarised along a, the ε₂ of the transitions between bands is already over 1 at 0.3 eV, the lowest energy that is looked at, so no onset is given. A clear window, in which it stays under 1 just above the plasmon, is looked for only where the plasmon lies under 5 eV.", "At 633 nm, depending on the polarisation, it reflects 49% along a, 42% along b and 49% along c, a contrast of 8 points by the unrounded values.", "The absorption of a small sphere of it in water has no strong, clear peak between 0.5 and 5 eV, but rises to 80 μm² per μm³ by 5 eV. The sphere's plasmon needs ε₁ near −3.5 and a small ε₂.", "From 2.68 eV to 3.18 eV, ε₁ is negative for one polarisation and positive for another, and that is the widest of several such stretches. But to count as hyperbolic it has to be larger in size than ε₂ in both, and no such range is 0.05 eV wide. Within that stretch it comes nearest at 3.06 eV, where ε is −2.9 + 17i along a, 2.6 + 15i along b and 0.98 + 17i along c."]}, "run_times": {"this_property": ["r²SCAN single point with independent-particle optics (8 atoms, 360 k-points, 180-point k-mesh for the optics, 126 bands, k·p interpolation between the k-points): 2.1 min on 4 vCPUs (AMD EPYC)."]}}